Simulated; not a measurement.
{"formula": "Bi2MgHfO6", "space_group": "R3", "property": "lattice thermal conductivity", "of": {"temperature_K": 300}, "method": {"name": "the phonons' Boltzmann equation with three-phonon, four-phonon and isotope scattering, and wave-like tunnelling between branches, on forces from r²SCAN", "program": "The DFT code, phono3py 4.13 and FourPhonon 1.3, with our own scripts for the force constants", "known_error": "In our test of r²SCAN near 300 K on 7 crystals with such strongly damped phonons, it was typically a factor of 1.4 from the measured value, and mostly too low."}, "notes": ["The crystal is taken as perfectly ordered, and any mixing of its elements on one kind of site, as in a solid solution, would usually lower the conductivity, and greatly if their masses differ widely.", "The conductivity is a mean over directions, for the perfect lattice as it is at 0 K, whether or not that survives to this temperature.", "The force constants were fitted to the forces in 142 randomly displaced supercells, with Born charges found by perturbation theory with r²SCAN.", "The strongest bonds set the cubic forces' share, which says little of a loosely held atom.", "The carriers' medians are weighted by the heat that each mode carries, and that of the free path needn't be the product of the other two. These medians follow whichever modes still carry the heat, so more scattering can raise them.", "Branches are counted from the lowest at each wavevector.", "The phonons' mesh has 729 wavevectors, and a listed mode's share of the heat is that of all its equivalent wavevectors together. The modes nearest Γ also stand for the longer waves that the mesh misses, so their shares, and those of the lowest frequencies, depend on the mesh.", "Tunnelling between branches is in the conductivity, and is left out of the shares of the heat and of the medians.", "An element's sites are numbered in the order in which the structure lists them.", "Wavevectors q are in the reciprocal axes of the conventional cell.", "The vibrations are calculated without spin–orbit coupling, which can shift them with such heavy atoms.", "The remaining notes are on the crystal's structure and ground state.", "With spin–orbit coupling a gap in r²SCAN is usually too narrow, so it needn't be nearer the real one than the gap without."], "caution": "Some of these results are doubtful; see the notes after them.", "values": {"conductivity_W_per_m_K": 2.5, "conductivity_by_axis_W_per_m_K": {"a": 2.5, "b": 2.5, "c": 2.6}, "isotopically_pure_conductivity_W_per_m_K": 2.5, "conductivity_in_100_nm_grains_W_per_m_K": 1.8, "conductivity_by_axis_within_one_100_nm_grain_W_per_m_K": {"a": 1.9, "b": 1.9, "c": 1.7}, "frequency_below_which_heat_is_carried_in_100_nm_grains_cm-1": {"50%": 46, "90%": 185}, "percent_of_heat_by_the_lowest_three_branches_in_100_nm_grains": 78, "lattice_thermal_diffusivity_mm2_per_s": 1.0, "isochoric_heat_capacity_MJ_per_m3_K": 2.5, "heat_carriers": {"median_free_path_nm": 40, "median_speed_km_per_s": 2.4, "median_lifetime_ps": 14, "percent_of_heat_capacity_that_carries_half_the_heat": 0.36}, "frequency_below_which_heat_is_carried_cm-1": {"50%": 37, "90%": 99}, "percent_of_heat_by_frequency_cm-1": {"0 to 25": 11, "25 to 50": 61, "50 to 75": 13, "75 to 100": 5, "100 to 125": 1, "125 to 150": 1, "150 to 175": 1, "175 to 200": 1, "200 to 225": 1, "over 225": 5}, "percent_of_heat_by_branch": {"1": 22, "2": 34, "3": 30, "4": 1, "5": 3, "6": 2, "7 to 30": 9}, "modes_that_carry_the_most_heat": [{"branch": 3, "at": "q = (0, 0, 1/3)", "equivalent_wavevectors": 2, "frequency_cm-1": 32, "speed_km_per_s": 4.0, "lifetime_ps": 59, "percent_of_heat": 7.6}, {"branch": 3, "at": "q = (1/9, 0, 0)", "equivalent_wavevectors": 6, "frequency_cm-1": 34, "speed_km_per_s": 4.5, "lifetime_ps": 18, "percent_of_heat": 7.5}, {"branch": 2, "at": "q = (1/9, 0, 1/3)", "equivalent_wavevectors": 6, "frequency_cm-1": 28, "speed_km_per_s": 2.5, "lifetime_ps": 52, "percent_of_heat": 6.0}, {"branch": 2, "at": "q = (1/9, 0, 0)", "equivalent_wavevectors": 6, "frequency_cm-1": 19, "speed_km_per_s": 2.4, "lifetime_ps": 43, "percent_of_heat": 5.3}, {"branch": 2, "at": "q = (0, 1/9, 1/3)", "equivalent_wavevectors": 6, "frequency_cm-1": 28, "speed_km_per_s": 2.5, "lifetime_ps": 40, "percent_of_heat": 4.7}, {"branch": 3, "at": "q = (1/9, 0, 1/3)", "equivalent_wavevectors": 6, "frequency_cm-1": 48, "speed_km_per_s": 4.1, "lifetime_ps": 14, "percent_of_heat": 4.3}, {"branch": 1, "at": "q = (1/9, 0, 0)", "equivalent_wavevectors": 6, "frequency_cm-1": 17, "speed_km_per_s": 2.4, "lifetime_ps": 36, "percent_of_heat": 4.2}, {"branch": 1, "at": "q = (0, 1/9, 1/3)", "equivalent_wavevectors": 6, "frequency_cm-1": 27, "speed_km_per_s": 2.4, "lifetime_ps": 35, "percent_of_heat": 3.7}], "heat_capacity_weighted_anharmonic_linewidth_percent_of_frequency": 5.0, "cubic_forces_at_classical_thermal_displacements_percent_of_harmonic": 15, "four_phonon_percent_of_heat_carrying_phonons_scattering": 14, "tunnelling_percent_of_conductivity": 18}, "structure": {"cell": {"a": 5.723, "c": 14.336}, "sites": [["Bi", "3a", 0, 0, 0], ["Bi", "3a", 0, 0, 0.4974], ["Mg", "3a", 0, 0, 0.7142], ["Hf", "3a", 0, 0, 0.2148], ["O", "9b", 0.0991, 0.3613, 0.7781], ["O", "9b", 0.1048, 0.7502, 0.2783]], "relaxed_in": "r²SCAN", "starting_structure": "a guess, made by putting other elements into a known structure and scaling its cell"}, "ground_state": {"method": "r²SCAN", "program": "dft", "energy_above_hull_meV_per_atom": 39, "magnetic_order": "none"}, "notes_on_the_results": {"notes": ["The conductivity would be 15% higher without four-phonon scattering, and unchanged in the relaxation-time approximation.", "Our own correction for the longest sound waves, which phono3py's mesh samples poorly, gives 16% of the conductivity.", "The grains' walls are taken to scatter every phonon. The conductivity in grains includes 0.46 W/(m K) of tunnelling, which was calculated again with the walls' scattering added to the modes' widths. The values by axis within one grain include tunnelling.", "Tunnelling isn't calculated again for the mean values without four-phonon scattering and with one isotope of each element, but is held at 0.46 W/(m K).", "By the fitted force constants, the lowest optical mode at Γ is 74 cm⁻¹, moving the atoms mostly perpendicular to c, with 84% of its kinetic energy on Bi (52% on Bi1 and 32% on Bi2); and the lowest mode of the waves that double the cell, at q = (1/2, 0, 1/2), is 48 cm⁻¹, moving the atoms mostly perpendicular to c, with 62% of its kinetic energy on Bi (31% on Bi1 and 31% on Bi2), 24% on Hf and 13% on O. A mode can be low because its atoms are heavy, so these shares needn't show which atom is held most loosely.", "At 300 K its phonons are strongly damped. Heat then also shifts their frequencies, which is left out, and can change the value by a third or more.", "A separate calculation of its harmonic spectrum, by frozen waves, found no imaginary mode at its own wavevectors.", "The remaining notes are on the crystal's structure and ground state.", "Without spin–orbit coupling, a wide gap in r²SCAN of an oxide of Bi is typically within about 10% of the measured edge of absorption."]}, "run_times": {"this_property": ["Drawing of randomly displaced supercells: 3 s on 4 vCPUs (Intel Xeon).", "r²SCAN single point, 108 runs: from 7 s (30 atoms, 9 k-points) to 29 s (40 atoms, 12 k-points) on 4 vCPUs (AMD EPYC), summing to 31 min.", "r²SCAN single point, 38 runs (50 atoms): from 7 s (9 k-points) to 15 s (12 k-points) on 16 vCPUs (AMD EPYC), summing to 6.9 min.", "r²SCAN DFPT permittivity and Born charges with their ground state (10 atoms, 4×4×4 k-mesh, further k-points of its own for the field's response): 10 s on 16 vCPUs (AMD EPYC).", "phono3py and FourPhonon, phonon Boltzmann transport with three-phonon scattering and randomly sampled four-phonon processes, after a fit of force constants to given forces (10 atoms, 729 three-phonon q-points): 3.2 min on 16 vCPUs (AMD EPYC).", "Together these used 4.8 vCPU-hours."]}}